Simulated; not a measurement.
{"subject": "Segregation of Ru in place of W to the (103)[010] symmetric tilt boundary of WSi2 (C11b)", "series": ["Guests in place of W at the (103)[010] symmetric tilt boundary of WSi2 (C11b), in which the guest changes", "Ru in place of W at the grain boundaries of WSi2 (C11b), in which the boundary changes"], "method": "Plane-wave PAW r²SCAN, at a cutoff of 450 eV, with no spin–orbit coupling, zero-point energy or entropy. The periodic cell has 210 sites and one guest for every 1.00 nm² of the boundary, 10.1 Å from its images. Its size is fixed, and its second boundary, whose atoms are held, is 14.2 Å away. The learned potential PET-MAD proposed forms at the boundary from 24 starts. r²SCAN relaxed 2 of those forms, mostly the likeliest to be lowest. The perfect crystal, in a cell of 81 sites, was searched likewise. Throughout, the perfect crystal included, the guest replaces one W atom. It may prefer another sort of site, which isn't compared here. A guest beside a vacancy wasn't tried, and a large one may lie lower there. Relaxations ran to 0.015 eV/Å, looser than the program's default, on 4 k-points with a Gaussian smearing of 0.25 eV. Each energy is a single point on 19 k-points, at a smearing of 0.15 eV, with a search for lower electronic states, extrapolated to no smearing. In those the program solves a few k-points and interpolates to the rest, which isn't its default, and the search's trials take a coarser mesh. The other cells' meshes are about as dense. The other methods are such single points on r²SCAN's lowest structures, scaled to their own volume of WSi2: PBEsol (360 eV, lengths × 0.9988) and RPBE (360 eV, lengths × 1.011). Neighbours are an element's atoms up to 1.25 times as far as its nearest. A segregation energy is a form's energy less that of the guest's lowest form in the perfect crystal, so a negative one means that the boundary binds it. The perfect crystal's lowest form was also relaxed in r²SCAN in a cell of 432 sites. That changes its lowest energy by -0.08 eV in r²SCAN, -0.04 eV in PBEsol and -0.03 eV in RPBE, and the segregation energies count from there. Whether the guest would dissolve or precipitate isn't tested.", "known_errors": "In our tests on 6 cases in conducting compounds, twice the area moved the lowest segregation energy by 0.03 eV on average (3% of the mean size, and at most 0.05 eV), and the change in the work of separation by 0.02 eV on average (2% of the mean size, and at most 0.03 eV). Harder searches on other potentials found a form over 0.05 eV lower, in the bulk or at the boundary, in 1 of 20 random cases, and on the faces in 1 of 20. The wider cells were of NiAl, RuAl and TiN, the searches were in those, ZrN and TaN, and neither had a silicide or an antisite. In MoSi2 and WSi2 a defect's energy can converge slowly with the cell's size. So a weak binding's sign may differ at a lower coverage. ", "lab_check": "Too few measurements could be compared to pass or fail our segregation energies in conducting compounds. Against the only one, a loosely measured free energy in NiAl, r²SCAN bound the guest too strongly, by 438% of the measured size.", "clean_boundary": {"method": "r²SCAN", "crystal": "C11b", "disorientation_deg": 78.16, "energy_J_m2": 0.89, "excess_volume_A": 0.03, "work_of_separation_J_m2": 4.23, "roomiest_hole_radius_A": 1.75, "roomiest_hole_radius_in_the_bulk_A": 1.74, "repeat_in_coincidence_cells": 1, "found_by": "A search of 1,704 trials on interatomic potentials, ranked by the learned PET-MAD, varied the grains' slide, the boundary's number of atoms and its repeat, at the crystal's composition. r²SCAN relaxed the lowest candidates, and this is the lowest of those that ended soundly, or the simplest that ties with it."}, "in_the_perfect_crystal": [{"form": "in place of W", "r²SCAN": {"site_without_the_guest": {"neighbours": "10 Si at a mean 2.61 Å and 4 W at a mean 3.21 Å", "Voronoi_volume_A3": 13.4}, "guest_to_neighbours_A": {"Si": [2.62, 2.62, 2.62, 2.62, 2.62, 2.62, 2.62, 2.62, 2.62, 2.62], "W": [3.2, 3.2, 3.2, 3.2]}, "guest_Voronoi_volume_A3": 13.5, "largest_move_of_the_host_A": 0.01, "guest_Bader_charge_e": -0.66}}], "at_the_boundary": [{"form": "in place of W, 2.0 Å from the plane", "such_places_per_nm2": 10.05, "r²SCAN": {"site_without_the_guest": {"neighbours": "10 Si at a mean 2.62 Å and 4 W at a mean 3.21 Å", "Voronoi_volume_A3": 13.5}, "guest_to_neighbours_A": {"Si": [2.52, 2.52, 2.55, 2.59, 2.59, 2.63, 2.63, 2.7, 2.77, 2.77], "W": [3.08, 3.18, 3.18, 3.31]}, "guest_Voronoi_volume_A3": 13.5, "largest_move_of_the_host_A": 0.07, "guest_Bader_charge_e": -0.67, "segregation_energy_eV": -0.39}}, {"form": "in place of W, on the plane", "such_places_per_nm2": 5.02, "r²SCAN": {"site_without_the_guest": {"neighbours": "10 Si at a mean 2.61 Å and 4 W at a mean 3.22 Å", "Voronoi_volume_A3": 13.3}, "guest_to_neighbours_A": {"Si": [2.6, 2.6, 2.61, 2.61, 2.61, 2.62, 2.64, 2.64, 2.64, 2.64], "W": [3.19, 3.19, 3.24, 3.24]}, "guest_Voronoi_volume_A3": 13.5, "largest_move_of_the_host_A": 0.03, "guest_Bader_charge_e": -0.69, "segregation_energy_eV": -0.12}}], "lowest_form": {"segregation_energy_eV": {"r²SCAN": -0.39, "PBEsol": -0.44, "RPBE": -0.46}, "agreement": "The methods agree on the sign. In r²SCAN, PBEsol and RPBE the boundary binds the guest. They span 0.07 eV, or 15% of the largest."}, "cohesion": {"method": "The cell is parted at the weakest cut that was found for the clean boundary (others may be as weak) by 13 Å of vacuum, with a dipole correction, and relaxed. The change in the work of separation is the guest's energy on the faces less that in its lowest form at the boundary (Rice and Wang's measure), so a positive one strengthens it and a negative one embrittles it. This is ideal brittle parting, with no plasticity, and it matters only as far as the guest gathers there. r²SCAN relaxed 1 of the potential's forms on the faces.", "lab_check": "Too few measurements could be compared to pass or fail our changes to cohesion in conducting compounds. r²SCAN had the right sign for 0 of 2 guests that mechanical tests find to strengthen NiAl's boundaries, or for 2 of 2 with the guest left where the cut finds it. No other compound was checked.", "with_the_guest_in_its_lowest_form_on_or_just_under_either_face": {"form": "in place of W, 0.3 Å beneath the outermost plane of a face that ends in Si and W, though open to the vacuum", "r²SCAN": {"site_without_the_guest": {"neighbours": "7 Si at a mean 2.54 Å and 3 W at a mean 3.19 Å"}, "guest_to_neighbours_A": {"Si": [2.41, 2.41, 2.41, 2.49, 2.49, 2.54, 2.54], "W": [3.04, 3.16, 3.16]}, "largest_move_of_the_host_A": 0.09, "guest_Bader_charge_e": -0.97, "change_in_work_function_eV": 0.05, "segregation_energy_eV": -2.06}, "change_in_work_of_separation_eV_per_guest": {"r²SCAN": -1.67, "PBEsol": -1.48, "RPBE": -1.43}, "at_this_coverage": {"r²SCAN": {"J_m2": -0.27, "percent_of_the_clean_work": -6.4}}, "agreement": "The methods agree on the sign. In r²SCAN, PBEsol and RPBE it lowers the work of separation of the boundary. They span 0.24 eV, or 14% of the largest."}, "with_the_guest_left_where_that_cut_finds_it": "the same form"}, "structure": {"about": "The lowest form at the boundary, relaxed in r²SCAN, in Å, from the guest outwards. The boundary is normal to z.", "cell": [[8.029, -6.199, 0.0], [8.029, 6.199, 0.0], [0.0, 0.0, 28.349]], "atoms": "Ru 0.00 0.00 0.00; Si 1.61 0.40 -1.89; Si -1.61 0.40 -1.89; Si 0.00 -1.68 -1.92; Si -1.60 2.03 0.14; Si 1.60 2.03 0.14; Si 1.60 -2.08 0.15; Si -1.60 -2.08 0.15; Si 0.00 1.64 2.15; Si 1.64 -0.48 2.18; Si -1.64 -0.48 2.18; W 0.00 2.45 -1.88; W -3.18 -0.02 0.13; W 3.18 -0.02 0.13; W 0.00 -2.51 2.16; Si 0.00 0.81 -3.92; Si 3.21 -1.68 -1.90; Si -3.21 -1.68 -1.90; Si 0.00 4.12 0.14; W 0.00 -0.02 4.15; Si 0.00 -4.16 0.14; Si -3.20 1.62 2.18; Si 3.20 1.62 2.18; W -1.60 -1.24 -3.91; W 1.60 -1.24 -3.91; W -3.21 2.46 -1.88; W 3.21 2.46 -1.88; W -1.60 -3.72 -1.88; W 1.60 -3.72 -1.88; W -1.60 3.68 2.16; W 1.60 3.68 2.16; W -3.21 -2.51 2.17; W 3.21 -2.51 2.17; Si 1.61 2.03 4.20; Si -1.61 2.03 4.20; Si -1.61 -2.08 4.20; Si 1.61 -2.08 4.20; Si 0.00 -3.31 -3.90; Si -1.60 2.90 -3.90; Si 1.61 2.90 -3.90; Si -3.21 0.82 -3.92; Si 3.21 0.82 -3.92; Si -1.60 4.52 -1.90; Si 1.60 4.52 -1.90; Si -4.82 0.41 -1.89; Si 4.82 0.41 -1.89; Si -4.82 2.03 0.14; Si 4.82 2.03 0.15; Si -4.82 -2.08 0.15; Si 4.82 -2.08 0.15; Si -1.61 -4.57 2.17; Si 4.82 -0.48 2.17; Si 1.61 -4.57 2.17; Si -4.82 -0.48 2.17; W -3.22 -0.02 4.24; W 3.22 -0.02 4.24; Si 0.00 4.11 4.20; Si 0.00 -4.17 4.19; Si 0.00 -0.81 -5.93; Si -3.21 -3.30 -3.90; Si 3.21 -3.30 -3.90; Si 0.00 -5.79 -1.88; Si 0.00 5.72 2.17; W -1.61 1.25 -5.93; W 1.61 1.25 -5.93; W 0.00 4.96 -3.91; W -4.82 -1.24 -3.91; W 4.82 -1.24 -3.91; W -6.42 -0.02 0.12; W 6.42 -0.02 0.12; Si 1.61 0.40 6.22; Si -1.61 0.40 6.22; Si 0.00 -1.68 6.23; W 0.00 2.45 6.22; Si -4.82 2.03 4.20; Si 4.82 2.03 4.20; Si -4.82 -2.08 4.20; Si 4.82 -2.08 4.20; Si -3.21 -0.81 -5.92; Si 3.21 -0.81 -5.92; Si -1.60 -2.89 -5.94; Si 1.61 -2.89 -5.94; Si 0.00 3.31 -5.94; Si -3.21 -1.68 6.24; Si 3.22 -1.68 6.24; W -3.21 2.46 6.22; W 3.21 2.46 6.22; W -1.60 -3.73 6.22; W 1.60 -3.73 6.22; Si -3.21 3.31 -5.94; Si 3.21 3.31 -5.94; Si -6.42 0.82 -3.92; Si 6.42 0.82 -3.92; W -6.43 -0.02 4.22; W 6.43 -0.02 4.22; W 0.00 -4.95 -5.93; W -4.82 1.25 -5.93; W 4.82 1.25 -5.93; Si 1.61 4.52 6.24; Si -1.61 4.52 6.24; Si -4.82 0.40 6.23; Si 4.82 0.40 6.23; Si 0.00 1.68 -7.94; Si -1.61 -0.40 -7.96; Si 1.61 -0.40 -7.96; Si 0.00 0.81 8.26; W 0.00 -2.46 -7.95; W -1.60 -1.24 8.25; W 1.60 -1.24 8.25; Si 0.00 -5.79 6.22; Si -3.21 1.68 -7.94; Si 3.21 1.68 -7.94; Si -6.42 -0.81 -5.92; Si 6.42 -0.81 -5.92; Si 0.00 -3.30 8.24; Si -1.60 2.89 8.24; Si 1.61 2.89 8.24; Si -3.21 0.81 8.26; Si 3.21 0.81 8.26; W -3.21 -2.46 -7.95; W 3.21 -2.46 -7.95; W -1.60 3.74 -7.95; W 1.61 3.74 -7.95; Si -1.60 -4.52 -7.94; Si 1.61 -4.52 -7.94; Si -4.82 -0.40 -7.96; Si 4.82 -0.40 -7.96; Si -3.21 -3.30 8.24; Si 3.21 -3.30 8.24; W 0.00 4.96 8.25; W -4.82 -1.24 8.25; W 4.82 -1.24 8.25; Si 0.00 5.80 -7.96; W 0.00 0.03 -9.96; Si 0.00 -0.81 10.26; Si -1.61 -2.03 -9.98; Si 1.61 -2.03 -9.98; Si -1.61 2.09 -9.98; Si 1.61 2.09 -9.98; W -3.21 0.03 -9.96; W 3.21 0.03 -9.96; W -1.61 1.25 10.27; W 1.61 1.25 10.27; Si -6.42 0.82 8.26; Si 6.42 0.82 8.26; Si -3.21 -0.81 10.26; Si 3.21 -0.81 10.26; Si 0.00 -4.11 -9.98; Si -1.61 -2.89 10.28; Si 1.61 -2.89 10.28; Si 0.00 3.31 10.28; Si 0.00 4.17 -9.98; Si -4.82 -2.03 -9.98; Si 4.82 -2.03 -9.98; Si -3.21 3.31 10.28; Si 3.21 3.31 10.28; Si -4.82 2.09 -9.98; Si 4.82 2.09 -9.98; W 0.00 -4.95 10.27; W -4.82 1.25 10.27; W 4.82 1.25 10.27; W -6.42 0.03 -9.96; W 6.42 0.03 -9.96; Si 0.00 -1.64 -12.01; Si -1.61 0.49 -12.01; Si 1.61 0.49 -12.01; Si -6.42 -0.81 10.26; Si 6.42 -0.81 10.26; W 0.00 2.51 -12.01; Si 0.00 1.68 12.28; Si -1.61 -0.40 12.30; Si 1.61 -0.40 12.30; W 0.00 -2.46 12.29; Si -3.21 -1.64 -12.01; Si 3.21 -1.64 -12.01; W -1.61 -3.68 -12.01; W 1.61 -3.68 -12.01; W -3.21 2.51 -12.01; W 3.21 2.51 -12.01; Si -3.21 1.68 12.28; Si 3.21 1.68 12.28; W -3.21 -2.46 12.29; W 3.21 -2.46 12.29; Si -1.61 4.56 -12.01; Si 1.61 4.56 -12.01; Si -4.82 0.49 -12.01; Si 4.82 0.49 -12.01; W -1.61 3.74 12.29; W 1.61 3.74 12.29; Si -1.61 -4.52 12.28; Si 1.61 -4.52 12.28; Si -4.82 -0.40 12.30; Si 4.82 -0.40 12.30; Si 0.00 -5.71 -12.01; Si 0.00 5.80 12.30; W 0.00 0.03 -14.05; Si -1.61 -2.03 -14.03; Si 1.61 -2.03 -14.03; Si -1.61 2.09 -14.03; Si 1.61 2.09 -14.03; W 3.21 0.03 -14.05; W -3.21 0.03 -14.05; Si 0.00 -4.11 -14.03; Si 0.00 4.17 -14.03; Si -4.82 -2.03 -14.03; Si 4.82 -2.03 -14.03; Si -4.82 2.09 -14.03; Si 4.82 2.09 -14.03; W 6.42 0.03 -14.05; W -6.42 0.03 -14.05"}, "run_times": ["relaxations with the learned potential PET-MAD, which propose the guest's sites, 3 runs (81 to 210 atoms): 74 to 238 s each on 16 vCPUs (AMD EPYC, Intel Xeon).", "r²SCAN relaxation, 7 runs (81 to 210 atoms): 44 to 861 s each on 8 vCPUs (AMD EPYC, Intel Xeon).", "r²SCAN single point, with a search for lower electronic states, in the DFT code, 4 runs (81 atoms): 234 to 1,180 s each on 8 vCPUs (AMD EPYC, Intel Xeon).", "PBEsol stresses of the perfect crystal, for its lattice, in the DFT code (3 atoms): 22 s on 16 vCPUs (AMD EPYC).", "PBEsol single point, with a search for lower electronic states, in the DFT code, 4 runs (81 atoms): 102 to 267 s each on 8 vCPUs (AMD EPYC, Intel Xeon).", "RPBE stresses of the perfect crystal, for its lattice, in the DFT code (3 atoms): 25 s on 16 vCPUs (AMD EPYC).", "RPBE single point, with a search for lower electronic states, in the DFT code, 4 runs (81 atoms): 116 to 397 s each on 8 vCPUs (AMD EPYC, Intel Xeon, Intel Xeon Platinum 8259CL).", "r²SCAN single point, with a search for lower electronic states, in the DFT code, 4 runs (210 atoms): 840 to 1,489 s each on 16 vCPUs (AMD EPYC, Intel Xeon).", "PBEsol single point, with a search for lower electronic states, in the DFT code, 2 runs (210 atoms): 528 to 695 s each on 16 vCPUs (AMD EPYC, Intel Xeon).", "PBEsol single point, with a search for lower electronic states, in the DFT code, 4 runs (210 to 432 atoms): 22 to 33 s each on one H100.", "RPBE single point, with a search for lower electronic states, in the DFT code, 2 runs (210 atoms): 591 to 1,035 s each on 16 vCPUs (AMD EPYC, Intel Xeon).", "RPBE single point, with a search for lower electronic states, in the DFT code, 4 runs (210 to 432 atoms): 23 to 37 s each on one H100.", "r²SCAN relaxation, 2 runs (210 to 432 atoms): 13 to 25 s each on one H100.", "r²SCAN relaxation, 2 runs (210 atoms): 227 to 249 s each on 16 vCPUs (AMD EPYC).", "r²SCAN single point, with a search for lower electronic states, in the DFT code, 3 runs (210 to 432 atoms): 56 to 113 s each on one H100."]}